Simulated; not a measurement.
{"formula": "Rh2MnSi", "space_group": "P4/mmm", "property": "electric field gradients and quadrupole couplings", "method": {"name": "r²SCAN", "program": "dft", "known_error": "In our tests on 74 crystals, none a known magnet or with a U, 83 quadrupole couplings lay typically 10% from the measured ones, but small ones can be far off, and in four salts with nearly degenerate d orbitals Fe's Mössbauer splittings were mostly 1.6 to 3 times too large."}, "notes": ["The gradients are for atoms at rest. Vzz is the tensor's principal value of largest size. A coupling is the size of eQVzz/h, for the isotope's tabulated quadrupole moment Q (Stone, IAEA, INDC(NDS)-0833, 2021).", "The gradients are those of the magnetic state, whose order, uneven filling of the orbitals or slight distortion can give a site a gradient or an asymmetry that the structure's symmetry forbids. Where it makes a site's atoms differ, the largest is given. An NQR line leaves out the hyperfine field of that order, which would split it.", "The remaining notes are on the crystal's structure and ground state.", "r²SCAN can give a metal moments that are too large, or that the real one lacks, and can choose the wrong order."], "caution": "Some of these results are doubtful; see the notes after them.", "structure": {"cell": {"a": 2.849, "c": 6.569}, "sites": [["Rh", "2g", 0, 0, 0.2831], ["Mn", "1c", 0.5, 0.5, 0], ["Si", "1d", 0.5, 0.5, 0.5]], "relaxed_in": "r²SCAN", "starting_structure": "a calculated one from the Open Quantum Materials Database"}, "values": {"sites": {"Rh": {"Vzz_1e21_V_per_m2": 1.42, "asymmetry": 0.0}, "Mn": {"Vzz_1e21_V_per_m2": 0.02}, "Si": {"Vzz_1e21_V_per_m2": -2.0, "asymmetry": 0.0}}}, "ground_state": {"method": "r²SCAN", "program": "dft", "energy_above_hull_meV_per_atom": 0, "magnetic_order": "antiferromagnetic"}, "notes_on_the_results": {"notes": ["At Mn, a coarser mesh of k-points changes the gradient by 74%.", "By Löwdin's projections, Mn's d orbitals hold 5.46 electrons, and dxy + dx²−y² − (dxz + dyz)/2 − dz² is −0.01, with z along the axis of Vzz. These counts move charge from anions to cations, so they compare only between sites with like neighbours, and to about 0.03 electron. A positive imbalance makes Vzz more positive, but uneven p orbitals, which aren't counted, often outweigh it.", "At Rh and Si, a coarser mesh of k-points may change the gradient by up to a quarter, or by 0.04 × 10²¹ V/m² where it is small.", "At Mn the asymmetry comes out as 0.00, with Vzz along c, and 55Mn's coupling and highest NQR line as 0.18 and 0.054 MHz. Only Vzz is given as a value, and it shows only that the gradient is near zero, since in a metal so small a one may be mostly the k-mesh's noise."]}, "run_times": {"this_property": ["r²SCAN single point with electric field gradients, 2 runs (8 atoms, spin-polarised): 27 s (1,694 k-points) and 42 s (3,600 k-points) on 16 vCPUs (Intel Xeon).", "r²SCAN single point (8 atoms, 810 k-points, spin-polarised): 41 s on 4 vCPUs (Intel Xeon).", "Together these used 21 vCPU-minutes."]}}